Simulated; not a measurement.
{"material": "TaCo₂ on diamond(001)", "family": "contacts to diamond", "design": {"semiconductor": "diamond", "face": "(001)", "contact": "TaCo2", "termination": null}, "name": "TaCo₂ on diamond(001)", "semiconductor": "diamond", "semiconductor_face": "(001)", "contact": "TaCo2", "contact_structure": "relaxed from COD 1525074", "contact_space_group": "Fd-3m", "spin": "collinear, started from parallel moments", "terminating_element": null, "segregated_element": null, "method": "Periodic cells of alternating semiconductor and contact, each with two interfaces and its own orientation of the contact, which takes the strain. The learned potential PET-MAD chose each cell's endings and arrangement. Our DFT code then relaxed all but the semiconductor's middle in r²SCAN (PAW, 480 eV). A barrier joins r²SCAN's Fermi level to the bulk's HSE06 band edges through the electrostatic potential in that middle, with spin–orbit coupling in the valence edge. It and the interface energy are means of the cell's two interfaces. The interface energy is against the bulk semiconductor and the strained contact, whose strain energy is r²SCAN's, at the chemical potentials given, which are in the middle of any range that is left free, and against the pure element for any added atoms. What any stress in that crystal adds to their difference is taken out. The comparison with measurements doesn't test that strain energy. The interface energy with no reservoir has each cell at the potentials that favour it least, of those that the two crystals allow. A relaxation has settled once its forces are under 0.12 eV/Å and the next step promises under 0.03 eV, or once they are under 0.35 eV/Å and two steps have gained under 0.03 eV.", "check_against_measurements": {"summary": "This method failed its comparison with measurements on such contacts. Against published hole barriers of 38 contacts on bare or terminated diamond, it was 0.62 eV off (root mean square), and 0.31 eV too high on average. The difference between two contacts or terminations was 0.66 eV off, which ties with the 0.67 eV of predicting none. Compounds and interface energies are unchecked. That comparison came before terminated faces were made to keep their order, and a rerun of most of those cases was no better. The calculated gap is 5.30 eV, against a measured 5.47 (as quoted by Baumann and Nemanich, Journal of Applied Physics 83, 2072, 1998). So these values are this method's, and aren't known to be a real contact's.", "properties": {}}, "notes": ["with one cell, the barrier is that of the arrangement found, and another search could give a different one", "every interface is clean and at 0 K; the search lets the outer 3 to 4 Å of each crystal mix, which for a reactive metal can take up most or all of the contact, as that may be only 11 Å thick", "the search is short and can miss the lowest arrangement, and the barriers have no image lowering or band bending", "the k-mesh is shifted to leave out the zone's centre, so states at a band's very edge aren't sampled; a negative barrier means that the Fermi level lies in the band, and its size is rough", "VASP supplied the band edges' small steps from the k-mesh to the true extrema, and the spin–orbit shift"], "electron_barrier_eV": 4.46, "hole_barrier_eV": 0.83, "hse06_band_gap_eV": 5.3, "interface_energy_J_per_m2": 2.97, "interface_energy_with_no_reservoir_J_per_m2": 3.03, "values_are": "means over the cells", "cells_without_a_result": 1, "barrier_standard_error_eV": 0.14, "barrier_standard_error_is": "from the 0.14 eV by which such a contact's cells usually scatter", "chemical_potentials_against_the_elements_eV": {"C": 0.0, "Ta": -0.18, "Co": -0.09}, "cells": [{"contact_face": "(100)", "contact_strains_percent": [5.4, 5.4], "area_angstrom2": 25.4, "formula": "C74Co16Ta9", "electron_barrier_eV": 4.46, "hole_barrier_eV": 0.83, "interface_energy_J_per_m2": 2.97, "k_mesh": [6, 6, 1], "largest_force_eV_per_angstrom": 0.306, "relaxation_settled": true, "thickest_mixed_layer_angstrom": 0.0, "contact_atoms": 25, "contact_atoms_over_3.6_angstrom_from_the_semiconductors": 13, "structure_from_the_learned_potential": {"lattice_angstrom": [[5.035, 0.0, 0.0], [0.0, 5.035, 0.0], [-1.246, -1.277, 30.027]], "species": ["Ta", "Co", "Co", "Ta", "Co", "Co", "Ta", "C", "C", "C", "C", "C", "C", "C", "C", "C", "C", "C", "C", "C", "C", "C", "C", "C", "C", "C", "C", "C", "C", "C", "C", "C", "C", "C", "C", "C", "C", "C", "C", "C", "C", "C", "C", "C", "C", "C", "C", "C", "C", "C", "C", "C", "C", "C", "C", "C", "C", "C", "C", "C", "C", "C", "C", "C", "C", "C", "C", "C", "C", "C", "C", "C", "C", "C", "C", "C", "C", "C", "C", "C", "C", "Ta", "Co", "Co", "Ta", "Co", "Co", "Ta", "Co", "Co", "Ta", "Co", "Co", "Ta", "Co", "Co", "Ta", "Co", "Co"], "cartesian_positions_angstrom": [[1.253, 0.016, -11.888], [2.478, 2.418, -11.142], [0.014, 2.627, -11.127], [3.773, 0.009, -10.225], [1.223, 1.267, -9.458], [1.294, 3.773, -9.461], [3.769, 2.521, -8.819], [3.781, 5.037, -8.039], [1.262, 0.002, -8.017], [1.257, 2.524, -7.98], [5.033, 0.014, -7.166], [2.528, 5.042, -7.16], [0.03, 2.532, -7.089], [2.479, 2.522, -7.081], [-0.01, 1.273, -6.239], [-0.0, 3.789, -6.232], [2.517, 3.78, -6.235], [2.514, 1.264, -6.231], [3.777, 3.788, -5.341], [3.776, 1.271, -5.345], [1.247, 1.247, -5.338], [1.257, 3.791, -5.338], [3.779, 0.012, -4.452], [3.777, 2.527, -4.452], [1.255, 2.52, -4.453], [1.262, 0.004, -4.45], [2.518, 2.518, -3.561], [2.518, 0.0, -3.561], [0.0, 2.518, -3.561], [0.0, 0.0, -3.561], [2.518, 3.777, -2.67], [2.518, 1.259, -2.67], [0.0, 3.777, -2.67], [0.0, 1.259, -2.67], [3.777, 1.259, -1.78], [3.777, 3.777, -1.78], [1.259, 1.259, -1.78], [1.259, 3.777, -1.78], [3.777, 2.518, -0.89], [3.777, 5.036, -0.89], [1.259, 2.518, -0.89], [1.259, 5.036, -0.89], [0.0, 0.0, 0.0], [0.0, 2.518, 0.0], [2.518, 0.0, 0.0], [2.518, 2.518, 0.0], [0.0, 1.259, 0.89], [0.0, 3.777, 0.89], [2.518, 1.259, 0.89], [2.518, 3.777, 0.89], [1.259, 3.777, 1.78], [1.259, 1.259, 1.78], [3.777, 3.777, 1.78], [3.777, 1.259, 1.78], [1.259, 0.0, 2.67], [1.259, 2.518, 2.67], [3.777, 0.0, 2.67], [3.777, 2.518, 2.67], [2.518, 2.518, 3.561], [2.518, 0.0, 3.561], [5.036, 2.518, 3.561], [5.036, 0.0, 3.561], [-0.005, 3.772, 4.443], [2.511, 3.782, 4.453], [5.039, 1.254, 4.458], [2.515, 1.262, 4.451], [1.236, 3.772, 5.332], [3.791, 3.777, 5.335], [3.776, 1.261, 5.35], [1.256, 1.257, 5.347], [3.776, 5.037, 6.237], [1.25, 5.033, 6.234], [3.778, 2.521, 6.237], [1.258, 2.512, 6.235], [2.514, 4.997, 7.087], [2.517, 2.554, 7.087], [-0.005, 5.042, 7.165], [5.036, 2.511, 7.16], [2.515, 3.774, 7.988], [5.032, 3.774, 8.021], [5.029, 1.258, 8.04], [2.523, 1.258, 8.822], [1.26, 3.805, 9.468], [3.766, 3.735, 9.466], [0.007, 1.256, 10.23], [2.415, 2.542, 11.144], [2.619, 5.011, 11.133], [5.037, 3.776, 11.894], [3.779, 1.406, 12.685], [1.248, 1.093, 12.681], [2.519, 3.779, 13.438], [0.18, 2.521, 14.23], [4.864, 5.036, 14.248], [2.52, 1.259, 15.016], [1.258, 3.943, 15.798], [3.775, 3.589, 15.788], [5.036, 1.257, 16.594], [2.684, 5.023, 17.343], [2.371, 2.52, 17.355]]}, "structure_relaxed_in_r2scan": {"lattice_angstrom": [[5.035, 0.0, 0.0], [0.0, 5.035, 0.0], [-1.259, -1.265, 30.255]], "species": ["Ta", "Co", "Co", "Ta", "Co", "Co", "Ta", "C", "C", "C", "C", "C", "C", "C", "C", "C", "C", "C", "C", "C", "C", "C", "C", "C", "C", "C", "C", "C", "C", "C", "C", "C", "C", "C", "C", "C", "C", "C", "C", "C", "C", "C", "C", "C", "C", "C", "C", "C", "C", "C", "C", "C", "C", "C", "C", "C", "C", "C", "C", "C", "C", "C", "C", "C", "C", "C", "C", "C", "C", "C", "C", "C", "C", "C", "C", "C", "C", "C", "C", "C", "C", "Ta", "Co", "Co", "Ta", "Co", "Co", "Ta", "Co", "Co", "Ta", "Co", "Co", "Ta", "Co", "Co", "Ta", "Co", "Co"], "cartesian_positions_angstrom": [[1.26, 0.009, -11.918], [2.506, 2.522, -11.169], [0.015, 2.523, -11.166], [3.778, 0.002, -10.216], [1.262, 1.253, -9.506], [1.263, 3.785, -9.506], [3.778, 2.518, -8.801], [3.781, 5.036, -8.034], [1.263, 0.002, -8.017], [1.263, 2.519, -8.047], [5.041, 0.003, -7.163], [2.52, 5.037, -7.162], [0.055, 2.518, -7.081], [2.469, 2.518, -7.08], [0.011, 1.259, -6.235], [0.009, 3.779, -6.24], [2.515, 3.779, -6.237], [2.508, 1.259, -6.235], [3.781, 3.774, -5.35], [3.778, 1.254, -5.35], [1.26, 1.25, -5.325], [1.261, 3.791, -5.337], [3.776, -0.004, -4.457], [3.776, 2.514, -4.459], [1.259, 2.525, -4.452], [1.259, -0.002, -4.442], [2.518, 2.518, -3.561], [2.518, 0.0, -3.561], [0.0, 2.518, -3.561], [0.0, 0.0, -3.561], [2.518, 3.777, -2.67], [2.518, 1.259, -2.67], [0.0, 3.777, -2.67], [0.0, 1.259, -2.67], [3.777, 1.259, -1.78], [3.777, 3.777, -1.78], [1.259, 1.259, -1.78], [1.259, 3.777, -1.78], [3.777, 2.518, -0.89], [3.777, 5.036, -0.89], [1.259, 2.518, -0.89], [1.259, 5.036, -0.89], [0.0, 0.0, 0.0], [0.0, 2.518, 0.0], [2.518, 0.0, 0.0], [2.518, 2.518, 0.0], [0.0, 1.259, 0.89], [0.0, 3.777, 0.89], [2.518, 1.259, 0.89], [2.518, 3.777, 0.89], [1.259, 3.777, 1.78], [1.259, 1.259, 1.78], [3.777, 3.777, 1.78], [3.777, 1.259, 1.78], [1.259, 0.0, 2.67], [1.259, 2.518, 2.67], [3.777, 0.0, 2.67], [3.777, 2.518, 2.67], [2.518, 2.518, 3.561], [2.518, 0.0, 3.561], [5.036, 2.518, 3.561], [5.036, 0.0, 3.561], [0.007, 3.777, 4.44], [2.512, 3.776, 4.454], [5.033, 1.259, 4.459], [2.519, 1.259, 4.458], [1.246, 3.774, 5.34], [3.791, 3.776, 5.323], [3.776, 1.256, 5.354], [1.259, 1.259, 5.349], [3.776, 5.021, 6.236], [1.254, 5.029, 6.239], [3.774, 2.529, 6.234], [1.256, 2.522, 6.242], [2.516, 4.982, 7.081], [2.517, 2.567, 7.082], [-0.004, 5.03, 7.165], [5.03, 2.517, 7.162], [2.517, 3.774, 8.047], [5.034, 3.773, 8.018], [5.035, 1.257, 8.034], [2.518, 1.258, 8.802], [1.251, 3.774, 9.506], [3.782, 3.773, 9.507], [0.002, 1.258, 10.217], [2.518, 2.529, 11.168], [2.519, 5.02, 11.167], [5.037, 3.777, 11.918], [3.793, 1.257, 12.722], [1.242, 1.258, 12.722], [2.518, 3.776, 13.529], [0.001, 2.524, 14.324], [5.036, 5.027, 14.326], [2.518, 1.258, 15.127], [1.253, 3.775, 15.93], [3.784, 3.775, 15.929], [5.035, 1.259, 16.726], [2.519, 5.017, 17.533], [2.519, 2.532, 17.533]]}}], "notes_on_the_results": {"notes": ["the search could add or remove atoms at the chemical potentials given, as if from a reservoir, and the interface energy includes what that gained; had the two crystals been their only source, with pure elements left over, the same cells would give 3.03 J/m², or less if those elements reacted in turn", "the learned potential has no spin; in r²SCAN the moments were started parallel, and some may have turned over; no other start was tried, though another order may lie lower, and the real crystal may be antiferromagnetic or nonmagnetic"]}, "run_times": ["structure search with the learned potential PET-MAD, 2 runs (99 to 167 atoms): 689 to 915 s each on 16 vCPUs (AMD EPYC).", "r²SCAN relaxation in our DFT code (99 atoms): 1,558 s on 16 vCPUs (Intel Xeon).", "r²SCAN single point in our DFT code (99 atoms): 823 s on 16 vCPUs (Intel Xeon).", "r²SCAN relaxation in our DFT code, with no result: 5,913 s on 16 vCPUs (Intel Xeon).", "r²SCAN relaxation of the bulk contact, strained and unstrained, in our DFT code (6 atoms): 848 s on 4 vCPUs (Intel Xeon)."]}